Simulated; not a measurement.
{"formula": "PaO(PO4)", "space_group": "C2/c", "property": "refractive index and optical absorption", "method": {"name": "r²SCAN by independent particles, moved to HSE06's gap, without excitons, local fields, phonons or spin–orbit coupling", "program": "dft", "known_error": "In our tests on 54 crystals with direct gaps over 1.2 eV, it missed the refractive index measured below the gap by 3% on average, while Abbe numbers were about a quarter too high, and absorption near the edge was often only half the measured."}, "notes": ["The onsets share the error of HSE06's gap. In our three tests on gaps that end in an empty f level, HSE06 without spin–orbit coupling lay 0 to 1.1 eV above the measured optical gap.", "Coordinates of k are in the reciprocal axes of the conventional cell.", "The remaining notes are on the crystal's structure and ground state.", "Few compounds of Pa have been made, so a missing competing phase is likelier than usual.", "Where empty 5f levels set the gap, that in r²SCAN can be far narrower than a hybrid functional's, and we haven't tested it against measurement.", "With spin–orbit coupling a gap in r²SCAN is usually too narrow, so it needn't be nearer the real one than the gap without."], "caution": "Some of these results are doubtful; see the notes after them.", "structure": {"cell": {"a": 8.031, "b": 7.887, "c": 8.065, "beta": 120.11}, "sites": [["Pa", "4a", 0, 0, 0], ["P", "4e", 0, 0.3775, 0.25], ["O", "4e", 0, 0.9309, 0.25], ["O", "8f", 0.0013, 0.2642, 0.0946], ["O", "8f", 0.1806, 0.4886, 0.3413]], "relaxed_in": "r²SCAN", "starting_structure": "a calculated one from the Alexandria database"}, "values": {"refractive_index_at_long_wavelengths": 1.75, "electronic_permittivity": 3.07, "refractive_index_at_589_nm": 1.78, "refractive_index_at_589_nm_by_polarisation": {"along b": 1.73, "perpendicular to the bc plane": 1.74, "along c": 1.86}, "birefringence_at_long_wavelengths": 0.127, "birefringence_at_589_nm": 0.136, "abbe_number": 40, "onset_of_direct_absorption_at_1_per_μm_eV": 5.34, "onset_above_band_gap_eV": 0.32, "onset_of_direct_absorption_at_10_per_μm_eV": 5.65, "direct_absorption_at_589_nm_per_μm": 0, "efficiency_of_an_ideal_solar_cell_0.5_μm_thick_by_direct_absorption_percent": 0.0}, "ground_state": {"method": "r²SCAN", "program": "dft", "energy_above_hull_meV_per_atom": 0, "magnetic_order": "none"}, "notes_on_the_results": {"notes": ["Every transition is moved up by 1.64 eV, which makes the least direct gap 5.03 eV, as in HSE06. That is also its band gap, to within 0.02 eV.", "The transition across r²SCAN's least direct gap, at a point near k = (0.66, 0.25, 0.01), is forbidden or nearly so: its Kane energy 2|p|²/m is under 0.01 eV. No transition at that point up to 3.0 eV higher has a mean Kane energy of 1 eV.", "Direct absorption that is under 1 per μm, but can still matter in a thick piece, begins at the least direct gap of 5.03 eV.", "The polarisations' onsets lie close together: their spread, from where one reaches 1 per μm to where all do, is 0.05 eV.", "Up to 12 eV, the mean ε₂, smoothed by 0.1 eV, has peaks of 2.3 at 6.2 eV, 2.4 at 7.0 eV, 2.9 at 8.8 eV and 2.5 at 10.4 eV.", "Local fields, which are strong in a molecule or a molecular ion, would lower the index most along its bonds, and can halve the birefringence. If p, d or f levels of Pa form a band edge, spin–orbit coupling mixes them, which can brighten a weak or forbidden transition, though not one that parity forbids. r²SCAN misplaces the f levels of Pa, so the transitions from or to them are unreliable.", "Spin–orbit coupling, which is left out, narrows the least direct gap by 0.30 eV, and may move the onsets by as much.", "The remaining notes are on the crystal's structure and ground state.", "Only estimates put some other structures of this formula higher, so one may still be lower. They rest partly on a stored DFT result in the DFT code's r²SCAN+rVV10, shifted by a fit to the scale of the DFT code's r²SCAN, and partly on a structure that a learned potential relaxed, and DFT didn't."]}, "run_times": {"this_property": ["HSE06 single point with band energies (14 atoms, 30 k-points, bands at 8 k-points): 79 s on 16 vCPUs (Intel Xeon).", "r²SCAN single point with independent-particle optics (14 atoms, 72 k-points, 118 bands, k·p interpolation between the k-points): 58 s on 4 vCPUs (AMD EPYC).", "r²SCAN single point with independent-particle optics (14 atoms, 72 k-points, 1 k-point for the optics, 48 empty bands): 15 s on 4 vCPUs (AMD EPYC).", "Together these used 26 vCPU-minutes."]}}